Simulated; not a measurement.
{"formula": "Nb2PtTe6", "space_group": "C2/m", "property": "one free layer's structure and bands, and the energy to peel it off the crystal", "method": {"name": "r²SCAN+rVV10", "program": "dft", "known_error": "In our tests its exfoliation energies lay within the wide scatter of measurements for three crystals and 35% under the one measurement for a fourth, and of gapless layers only graphene has been compared, whose work function it put 0.3 eV too low."}, "notes": ["The layer's values leave out spin–orbit coupling.", "The shortest contact between the crystal's layers is Te–Te.", "The layer was relaxed with about 14 Å of vacuum between its images, keeping its symmetry, and wasn't tested for distortions or unstable vibrations. Its cell is converged to about 0.3% by its stress, with any steps made between relaxations in fixed cells.", "The space group and the ground state are the bulk crystal's, as are the sizes of the errors in the later notes, though their warnings about the method hold for the layer too."], "caution": "Some of these results are doubtful; see the notes after them.", "structure": {"free_layer": {"layer_group_in_its_standard_setting": "p-1", "cell": {"a": 3.578, "b": 10.417, "gamma": 105.58}, "columns": ["element", "x", "y", "height_Å"], "atoms": [["Pt", 0.0, 0.0, 0.0], ["Nb", 0.4276, 0.7109, -0.433], ["Nb", 0.5724, 0.2891, 0.433], ["Te", 0.0246, 0.8507, -2.098], ["Te", 0.0272, 0.2039, -1.577], ["Te", 0.765, 0.5157, -1.46], ["Te", 0.235, 0.4843, 1.46], ["Te", 0.9728, 0.7961, 1.577], ["Te", 0.9754, 0.1493, 2.098]], "relaxed_in": "r²SCAN+rVV10"}, "bulk_crystal": {"cell": {"a": 13.77, "b": 3.573, "c": 11.277, "beta": 117.6}, "sites": [["Pt", "2a", 0, 0, 0], ["Nb", "4i", 0.3286, 0, 0.7164], ["Te", "4i", 0.0017, 0, 0.7676], ["Te", "4i", 0.2146, 0, 0.1219], ["Te", "4i", 0.3368, 0, 0.4594]], "relaxed_in": "r²SCAN+rVV10", "starting_structure": "a calculated one, made by putting other elements into a structure from the Materials Project or the Crystallography Open Database and relaxing it with the learned potential PET-OMat"}}, "values": {"exfoliation_energy_meV_per_Å2": 22.9, "exfoliation_energy_meV_per_atom": 92, "layer_band_gap_eV": 0.0, "layer_states_at_fermi_level_per_eV_per_atom": 0.21, "layer_band_overlap_eV": 0.6, "layer_work_function_eV": 4.79, "layer_magnetic_order": "none", "layer_thickness_between_outermost_nuclei_Å": 4.2, "layer_strain_when_freed_percent": {"least": -5.3, "greatest": 4.7}, "layer_spacing_in_the_crystal_Å": 6.79, "shortest_contact_between_layers_Å": 3.77}, "ground_state": {"method": "r²SCAN+rVV10", "program": "dft", "energy_above_hull_meV_per_atom": 38, "magnetic_order": "none"}, "notes_on_the_results": {"notes": ["The layer's bands overlap only slightly, and the method makes gaps too narrow, so the real layer may have one."]}, "run_times": {"this_property": ["r²SCAN+rVV10 single point, 15 runs (9 atoms): from 15 s (96 k-points, cell with vacuum) to 52 s (960 k-points) on 16 vCPUs (AMD EPYC), summing to 9.1 min.", "r²SCAN+rVV10 relaxation in a fixed cell, 10 runs (9 atoms, 96 k-points, cell with vacuum): from 24 s to 30 s (both of those: 4 steps) on 16 vCPUs (AMD EPYC), summing to 4.5 min.", "r²SCAN+rVV10 single point with band energies, 2 runs (9 atoms, 96 k-points, cell with vacuum): 18 s (bands at 40 k-points) and 34 s (bands at 200 k-points) on 16 vCPUs (AMD EPYC).", "Together these used 3.9 vCPU-hours."]}}